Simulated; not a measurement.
{"formula": "RbMn(NO2)3", "space_group": "R3", "property": "magnetocrystalline anisotropy and orbital moments", "method": {"name": "r²SCAN with spin–orbit coupling, in the projected form, by second variation", "program": "dft", "known_error": "On insulators with first-row d³ or high-spin d⁵ ions in our tests, it missed the measured anisotropy by up to 0.35 meV per magnetic atom. On eight of those in the DFT code, second variation missed by up to 0.13 meV, which was half of that crystal's measured value, and gave the wrong sign for one with a tiny anisotropy. r²SCAN has no unique form for spins that can tilt. On 60 random magnets with small cells, in the DFT code but with older PAW data and coarser k-meshes, the spin–orbit part in its multicollinear form, which we trust less, differed from the projected form's by a median of 21%, and had the other sign for 6. In the projected form, second variation came within 10% of self-consistent runs for 56 of the 58 of those that had both."}, "notes": ["In the calculated order, spins are opposed in all of the Mn–Mn pairs at 5.23 Å and in none at 7.36 Å. The real crystal's pattern can be another.", "Spin–orbit coupling is added to the collinear state by second variation. In r²SCAN the spin moments within atomic spheres are Mn ±4.33 μB. This calculation leaves out the U, so its moments and gap differ from the ground state's. Without spin–orbit coupling, and on a rough k-mesh, the gap is about 2.3 eV.", "The anisotropy is for 0 K, and includes the dipolar energy.", "The remaining notes are on the crystal's structure and ground state.", "In our tests on oxides of divalent Mn or Ni, the gap in r²SCAN with a U was mostly too narrow, by up to 1.8 eV.", "r²SCAN+U can choose the wrong magnetic order, or give one to a crystal that really has none."], "caution": "Some of these results are doubtful; see the notes after them.", "structure": {"cell": {"a": 7.45, "c": 8.95}, "sites": [["Rb", "3a", 0, 0, 0], ["Mn", "3a", 0, 0, 0.4613], ["N", "9b", 0.1782, 0.3908, 0.3035], ["O", "9b", 0.1037, 0.4413, 0.9528], ["O", "9b", 0.1039, 0.7186, 0.4102]], "relaxed_in": "r²SCAN+U (U = 1.7 eV on Mn)", "starting_structure": "a calculated one from the Open Quantum Materials Database"}, "values": {"anisotropy_constant_MJ_per_m3": 0.022, "anisotropy_energy_meV_per_magnetic_atom": 0.02, "easy_axis": "c", "direction_is_clear_of_the_known_error": false}, "ground_state": {"method": "r²SCAN+U", "program": "dft", "energy_above_hull_meV_per_atom": 190, "magnetic_order": "antiferromagnetic"}, "notes_on_the_results": {"notes": ["The easy axis comes out as c. Spins at right angles to it, along a, cost 0.0196 meV per magnetic atom more, so K = 0.0219 MJ/m³. K is less than semilocal functionals usually miss by in an insulator, so which direction is easier isn't settled.", "In meV per magnetic atom, the energy along a less that along c is made of +0.0161 from spin–orbit coupling in second variation and +0.0035 from the dipolar fields between the atoms (without a sample's shape). Half the change in each element's spin–orbit energy is Rb +0.0006, Mn +0.0141, N +0.0005, O +0.0012. That splits what two elements cause together equally between them, and would add up to the first part if second order were exact.", "Orbital moments projected on orthogonalised (Löwdin) atomic orbitals are all under 0.002 μB.", "The dipolar part is summed over the spin density of the run without spin–orbit coupling. It leaves out each atom's field on itself, taking an atom to be all the points that lie nearest to it. With touching spheres as the atoms, it would be −0.0003 meV per magnetic atom, in place of +0.0035.", "In its projected form, r²SCAN sees the spin density only along the direction that is being tested, so a tilt of the spins away from that direction has no exchange field.", "The finest k-mesh has 216 points, with a smearing of 0.05 eV. The directions are compared by their free energies at that smearing. The PAW data and the cutoff, of 594 eV, are the defaults of the DFT code."]}, "run_times": {"this_property": ["r²SCAN single point (22 atoms, 3×3×3 k-mesh, spin-polarised): 17 s on 4 vCPUs (Intel Xeon).", "NumPy and SciPy, dipolar sum over the spin density: 15 s on 4 vCPUs (Intel Xeon).", "r²SCAN single point with force-theorem magnetic anisotropy, continued from the converged state (22 atoms, 3×3×3 k-mesh, 6×6×6 k-mesh for the non-self-consistent bands, spin-polarised): 2.5 min on 4 vCPUs (Intel Xeon).", "Together these used 12 vCPU-minutes."]}}